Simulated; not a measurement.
{"formula": "ThCu6", "space_group": "Pnma", "property": "relaxed structure and formation energy", "method": {"name": "r²SCAN", "program": "our DFT code", "known_error": "On alloys and other crystals with few anions or none in our tests, it missed measured formation enthalpies by 0.05 eV per atom and volumes by 1.5% on average. Its competing phases and elements may have used any of our builds. Put on one zero, their energies agreed within 0.13 meV per atom in nine of ten, but about one magnetic run in fifty ended in another state."}, "notes": ["A learned potential took the relaxation's first steps, and DFT finished it. No distortion of lower symmetry was looked for, except any that an order of spins or orbitals brings, so the crystal may be unstable against one.", "The values with spin–orbit coupling rest on a further run, with no atom moved. All the others leave it out. In our tests on ThN and ThTe, the coupling raised the formation energy by 0.01 eV per atom in our DFT code, but by 0.06 and 0.03 in VASP.", "The hull is built from a list of measured and predicted phases of these elements, in the same method. Most of those were relaxed by a learned potential and then loosely by DFT, which in a few left the potential's cell as it was.", "In our tests the cohesive energies of 22 transition metals missed by 0.4 eV per atom on average, and a compound carries its elements' errors in proportion.", "In our tests the cohesive energies of Th to Cm missed by up to 1 eV per atom.", "The states at the Fermi level are averaged over about 0.1 eV.", "A label such as Cu1 counts that element's sites, in the structure's order.", "The formation energy is relative to fcc Th and fcc Cu.", "Thorium has no stable isotope, so this crystal is radioactive."], "caution": "Some of these results are doubtful; see the notes after them.", "values": {"formation_energy_eV_per_atom": -0.135, "energy_above_hull_meV_per_atom": 0, "cohesive_energy_eV_per_atom": 4.32, "band_gap_eV": 0.0, "states_at_fermi_level_per_eV_per_atom": 0.44, "unenhanced_sommerfeld_coefficient_mJ_per_K2_per_mol_of_atoms": 1.03, "density_g_per_cm3": 9.99, "volume_Å3_per_atom": 14.57, "magnetic_order": "none", "formation_energy_with_spin_orbit_eV_per_atom": -0.142, "band_gap_with_spin_orbit_eV": 0.0, "states_at_fermi_level_with_spin_orbit_per_eV_per_atom": 0.43, "dimensions_of_bonding": 3, "is_polar": false, "nearest_neighbours_Å": {"Cu–Cu": 2.43, "Th–Cu": 2.88}, "neighbours": {"Th": "19 Cu at 2.88 to 3.35 Å", "Cu1": "9 Cu at 2.43 to 3.00 Å and 3 Th (2 at 2.88 and 1 at 3.00 Å)", "Cu2": "9 Cu at 2.45 to 2.74 Å and 3 Th (1 at 3.14 and 2 at 3.23 Å) [icosahedron]", "Cu3": "10 Cu at 2.51 to 3.07 Å and 4 Th (1 at 3.09, 1 at 3.20 and 2 at 3.35 Å)", "Cu4": "8 Cu at 2.45 to 3.07 Å and 3 Th (2 at 2.92 and 1 at 2.93 Å)", "Cu5": "9 Cu at 2.43 to 2.69 Å and 3 Th (1 at 3.09, 1 at 3.16 and 1 at 3.28 Å) [icosahedron]"}, "lowest_mixture_of_other_formulas": [{"formula": "ThCu5", "space_group": "P6/mmm", "share_of_atoms": 0.75, "formation_energy_eV_per_atom": -0.125, "structure_is_by_analogy": true}, {"formula": "ThCu13", "space_group": "Fm-3c", "share_of_atoms": 0.25, "formation_energy_eV_per_atom": -0.055, "structure_is_by_analogy": true}], "energy_above_that_mixture_meV_per_atom": -28}, "measured": ["Measured: volume 14.87 Å³/atom (diffraction)."], "structure": {"cell": {"a": 8.041, "b": 5.05, "c": 10.047}, "sites": [["Th", "4c", 0.2389, 0.25, 0.0645], ["Cu", "4c", 0.0989, 0.25, 0.515], ["Cu", "4c", 0.1824, 0.25, 0.7554], ["Cu", "4c", 0.3531, 0.25, 0.3581], ["Cu", "4c", 0.4375, 0.25, 0.599], ["Cu", "8d", 0.064, 0.0047, 0.3092]], "relaxed_in": "r²SCAN", "before_relaxation": {"source": "a calculated one from the Materials Project", "space_group": "Pnma", "cell": {"a": 8.026, "b": 5.04, "c": 10.073}, "sites": [["Th", "4c", 0.2393, 0.25, 0.0657], ["Cu", "4c", 0.0991, 0.25, 0.5153], ["Cu", "4c", 0.1819, 0.25, 0.7553], ["Cu", "4c", 0.3546, 0.25, 0.3593], ["Cu", "4c", 0.4384, 0.25, 0.5998], ["Cu", "8d", 0.0647, 0.0042, 0.3099]]}}, "notes_on_the_results": {"notes": ["Learned potentials relaxed some other structures of this formula and put them higher, and DFT didn't calculate them, so one may still be lower. The nearest is in space group P2_1/c, and is estimated to lie about 5 meV per atom higher.", "The relaxed crystal is itself among the listed phases, one from the Materials Project, and the Materials Project or the COD lists a sample in its space group.", "No lower state came from starting with parallel spins."]}, "run_times": {"relaxation_and_ground_state": ["The learned potential PET-MAD, first guess at the structure, which DFT may not use (28 atoms): 13 s on 4 vCPUs (Intel Xeon).", "Our DFT code, r²SCAN single point (28 atoms, 24 k-points, spin-polarised): 79 s on 4 vCPUs (Intel Xeon).", "Our DFT code, r²SCAN single point, 4 runs (28 atoms): from 18 s (90 k-points, light settings) to 62 s (90 k-points, spin-polarised, light settings) on 16 vCPUs (Intel Xeon), summing to 2.8 min.", "Our DFT code, r²SCAN relaxation (28 atoms, 96 k-points, 6 steps): 28 s on 16 vCPUs (Intel Xeon).", "Our DFT code, r²SCAN single point with band energies (28 atoms, 108 k-points, bands at 129 k-points): 59 s on 16 vCPUs (AMD EPYC).", "Our DFT code, r²SCAN single point with density of states (28 atoms, 54 k-points, 432-point k-mesh for the density of states): 21 s on 16 vCPUs (AMD EPYC).", "Our DFT code, r²SCAN+SOC single point with density of states (28 atoms, 54 k-points, 432-point k-mesh for the density of states): 4.2 min on 16 vCPUs (Intel Xeon).", "Together these used 2.4 vCPU-hours."]}}